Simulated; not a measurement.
{"formula": "La2Au5Si3", "space_group": "Ibam", "property": "electric field gradients and quadrupole couplings", "method": {"name": "r²SCAN", "program": "dft", "known_error": "These runs use's own PAW data, which differ from the ground state's."}, "notes": ["The gradients are for atoms at rest. Vzz is the tensor's principal value of largest size. A coupling is the size of eQVzz/h, for the isotope's tabulated quadrupole moment Q (Stone, IAEA, INDC(NDS)-0833, 2021). A site's number counts its element's sites in the structure's order.", "Spin–orbit coupling is left out, which can move the gradients at and beside Au. In our tests it moved some heavy elements' by next to nothing, and Bi's in Bi₂Se₃ by over half."], "caution": "Some of these results are doubtful; see the notes after them.", "structure": {"cell": {"a": 10.16, "b": 12.805, "c": 6.247}, "sites": [["La", "8j", 0.2416, 0.3713, 0], ["Au", "4a", 0, 0, 0.25], ["Au", "8g", 0, 0.2309, 0.25], ["Au", "8j", 0.1263, 0.6145, 0], ["Si", "4b", 0.5, 0, 0.25], ["Si", "8j", 0.1352, 0.1204, 0]], "relaxed_in": "r²SCAN", "starting_structure": "a calculated one from the Alexandria database"}, "values": {"sites": {"La": {"Vzz_1e21_V_per_m2": -1.91, "asymmetry": 0.85, "isotope": "139La", "quadrupole_coupling_size_MHz": 9.51, "highest_NQR_line_MHz": 1.88}, "Au1": {"Vzz_1e21_V_per_m2": -9.37, "asymmetry": 0.71, "Vzz_axis": "along a", "isotope": "197Au", "quadrupole_coupling_size_MHz": 124, "highest_NQR_line_MHz": 66.9}, "Au2": {"Vzz_1e21_V_per_m2": -6.72, "asymmetry": 0.68, "Vzz_axis": "at 34° to its shortest bond (to Si)", "isotope": "197Au", "quadrupole_coupling_size_MHz": 88.9, "highest_NQR_line_MHz": 47.8}, "Au3": {"Vzz_1e21_V_per_m2": -7.06, "asymmetry": 0.04, "Vzz_axis": "at 31° to its shortest bond (to Si)", "isotope": "197Au", "quadrupole_coupling_size_MHz": 93.4, "highest_NQR_line_MHz": 46.7}, "Si1": {"Vzz_1e21_V_per_m2": -2.79, "asymmetry": 0.99}, "Si2": {"Vzz_1e21_V_per_m2": -0.53, "asymmetry": 0.1}}}, "ground_state": {"method": "r²SCAN", "program": "dft", "energy_above_hull_meV_per_atom": 4, "magnetic_order": "none"}, "notes_on_the_results": {"notes": ["By Löwdin's projections in the DFT code, Au1's d orbitals hold 9.58 electrons, and dxy + dx²−y² − (dxz + dyz)/2 − dz² is +0.02, with z along the axis of Vzz; Au2's d orbitals hold 9.61 electrons, and dxy + dx²−y² − (dxz + dyz)/2 − dz² is +0.06, with z along the axis of Vzz; Au3's d orbitals hold 9.52 electrons, and dxy + dx²−y² − (dxz + dyz)/2 − dz² is +0.07, with z along the axis of Vzz. These counts move charge from anions to cations, so they compare only between sites with like neighbours, and to about 0.03 electron. A positive imbalance makes Vzz more positive, but uneven p orbitals, which aren't counted, often outweigh it.", "The gradient at Au1, Au2 and Au3 is less sure than the known error says. Those of linear gold(I) were 11 to 38% too small, and those of square-planar gold(III) up to 1.9 mm/s off, most of all where the measured one is near zero.", "At La, Si1 and Si2, a coarser mesh of k-points may change the gradient by up to a quarter, or by 0.04 × 10²¹ V/m² where it is small.", "Where the asymmetry is near 1, Vzz's sign and axis say little."]}, "run_times": {"this_property": ["r²SCAN single point with electric field gradients (20 atoms, 540 k-points): 5.4 min on 4 vCPUs (Intel Xeon).", "r²SCAN single point with electric field gradients on a coarser k-mesh as a check (20 atoms, 256 k-points): 3.4 min on 4 vCPUs (Intel Xeon).", "r²SCAN single point (20 atoms, 256 k-points): 20 s on 16 vCPUs (AMD EPYC).", "Together these used 40 vCPU-minutes."]}}